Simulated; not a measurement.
{"formula": "TeO3", "space_group": "R-3c", "property": "electric field gradients and quadrupole couplings", "method": {"name": "r²SCAN", "program": "dft", "known_error": "In our tests on 74 crystals, 83 quadrupole couplings of various elements lay typically 10% from the measured ones, and within 25% four times in five, though small ones can be far off."}, "notes": ["The gradients are for atoms at rest. Vzz is the tensor's principal value of largest size. A coupling is the size of eQVzz/h, for the isotope's tabulated quadrupole moment Q (Stone, IAEA, INDC(NDS)-0833, 2021).", "Spin–orbit coupling is left out, which can move the gradients at and beside Te. In our tests it moved some heavy elements' by next to nothing, and Bi's in Bi₂Se₃ by over half.", "The remaining notes are on the crystal's structure and ground state.", "The gap in r²SCAN is typically 20 to 30% too narrow, by our tests."], "structure": {"cell": {"a": 4.945, "c": 13.079}, "sites": [["Te", "6b", 0, 0, 0], ["O", "18e", 0.3644, 0, 0.25]], "relaxed_in": "r²SCAN", "starting_structure": "a measured one from the Crystallography Open Database"}, "values": {"sites": {"Te": {"Vzz_1e21_V_per_m2": -2.39, "asymmetry": 0.0}, "O": {"Vzz_1e21_V_per_m2": 16.5, "asymmetry": 0.52, "Vzz_axis": "at 20° to its shortest bond (to Te)", "isotope": "17O", "quadrupole_coupling_size_MHz": 10.2, "highest_NQR_line_MHz": 2.93}}}, "ground_state": {"method": "r²SCAN", "program": "dft", "energy_above_hull_meV_per_atom": 0, "magnetic_order": "none"}, "notes_on_the_results": {"notes": ["By Löwdin's projections, O's p orbital along the axis of Vzz holds 1.42 electrons, and the two across it 1.82 each on average. These counts move charge from anions to cations, so they compare only between sites with like neighbours, and to about 0.03 electron. They can explain a change of tens of percent in a gradient, but no smaller one."]}, "run_times": {"this_property": ["r²SCAN single point with electric field gradients (8 atoms, 432 k-points): 5 s on 4 vCPUs (Intel Xeon).", "r²SCAN single point (8 atoms, 432 k-points): 5 s on 4 vCPUs (AMD EPYC).", "Together these used 40 vCPU-seconds."]}}